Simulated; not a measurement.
{"pair": "W–Pt", "atomic_numbers": [74, 78], "series": ["Short-range repulsion between W and another atom", "Short-range repulsion between Pt and another atom"], "about": "The energy of two neutral atoms as they're pushed together, over that of the separate atoms in the same method. It sets how an ion scatters and slows in plasma etching, sputtering and implantation. Each value is that of the lowest electronic state found with the nuclei at rest. A real collision can be too fast to stay in that state, and can eject electrons, and in a solid the neighbours change the last few eV.", "method": "All-electron calculations in PySCF, spin-unrestricted, with scalar relativity (spin-free X2C), Gaussian nuclei, density fitting and no spin–orbit coupling. The basis is Dyall's uncontracted all-electron triple-zeta one, to which we added even-tempered diffuse functions, and d and f functions in its gaps. It has no counterpoise correction. Of the functionals, r²SCAN is the main one, and only ωB97M-V has a term for dispersion.", "search": "At each distance r²SCAN searched the spins and the numbers of filled σ, π, δ and φ orbitals, in the like double-zeta basis, with real orbitals and the symmetry C2v. It moved one electron at a time, tried the neighbouring distances' configurations and orbitals, and tried opposite spins on the two atoms. The other methods ranked up to twelve of its configurations within 2 eV of its lowest, in that basis. Its own lowest few and each of theirs were then run in the triple-zeta basis, where each method gives its lowest. They all start from r²SCAN's orbitals, so they can miss a state that it puts higher or lacks, as where Hartree–Fock would part the two spins further, or slide into another of the same symmetry. No solution's stability was tested, so one may be a saddle point, and too high. For each free atom, up to eight within 2 eV were run in every method. A d-block atom was also run from every high-spin filling of its s and d orbitals, and of their hybrids. Under about 100 eV, Hartree–Fock then made a like search of its own for the pair, and gives the lower of its two results. MP2 and CCSD(T) weren't run on that search's states.", "formulas": "ZBL, Kr–C and Molière aren't calculations of this pair. They're the general screened Coulomb formulas that simulators of sputtering and implantation use, with the last two on Firsov's screening length, as in SDTrimSP's manual (Mutzke et al., report IPP 2019-02).", "numerical_checks": "A sample of 89 pairs was searched again, about twice as widely. Atoms with open d shells are the hardest to search, and there is one such atom in 39 of those pairs, and two in 14. Of the sample's 1845 distances, the second search was over 0.05 eV lower at 5 (at worst by 0.08 eV, for Mg–La at 2.2 Å, or 4% of its energy of 2.11 eV), and the first at 4 (at worst by 0.12 eV, for Br–Zr at 2 Å, or 7.1% of its energy of -1.67 eV). At 24 test geometries of 12 pairs, a much finer grid, exact integrals on the same density, and dropping fewer nearly dependent functions each moved r²SCAN's repulsion by at most 0.004 eV, and at most 0.7%.", "lab_check": "This sort of pair hasn't been checked against measurements, which we have only for pairs of noble gases. Pairs of noble gases missed our check against 26 curves of 14 pairs, which were fitted to the scattering of fast beams between 1954 and 1974, and mostly come from one review (Leonas, Sov. Phys. Usp. 15, 266 (1973)). At the middles of those curves, from 0.4 to 78 eV, r²SCAN's closest approach is off by a mean 5.4% (the mark was 5%, the signed mean is +3.7% and the worst 13%), CCSD(T)'s by 5.4% and the ZBL formula's by 9.7%. In its changes between pairs, of a mean 0.61 Å, r²SCAN is off by 21% (the mark was a third), with the right sign in 219 of the 222 over 0.1 Å.", "doubts": ["All the methods lack spin–orbit coupling, which is strong in Pt and W. In rough tests of six pairs with W, Pt, Pb or Bi (smeared r²SCAN without spin, in the double-zeta basis), it raised the repulsion by 8 to 48% at 2 to 5 eV, and moved it by up to 5% near 35 eV, and by at most 0.6% over 200 eV. So the last few eV are probably too low, and the free atom's spin needn't be the real one's."], "free_atoms_in_r²SCAN": {"W": {"spin": 6, "highest_filled_level_eV": -4.3}, "Pt": {"spin": 2, "highest_filled_level_eV": -5.53}}, "energies_eV": [{"distance_Å": 0.45, "r²SCAN": 7599.8, "LDA": 7581.1, "PBE0": 7594.2, "ωB97M-V": 7597.9, "Hartree–Fock": 7603.3, "ZBL": 8890.3, "Kr–C": 7289.9, "Molière": 9357.6}, {"distance_Å": 0.5, "r²SCAN": 5337.5, "LDA": 5321.7, "PBE0": 5333.6, "ωB97M-V": 5336.3, "Hartree–Fock": 5342.3, "ZBL": 6365.9, "Kr–C": 5134.7, "Molière": 6775.6}, {"distance_Å": 0.6, "r²SCAN": 2700.4, "LDA": 2690.1, "PBE0": 2697.9, "ωB97M-V": 2699.5, "Hartree–Fock": 2700.4, "ZBL": 3441.3, "Kr–C": 2687.6, "Molière": 3664.5}, {"distance_Å": 0.7, "r²SCAN": 1477.4, "LDA": 1469.9, "PBE0": 1476.1, "ωB97M-V": 1477.3, "Hartree–Fock": 1478.5, "ZBL": 1961.8, "Kr–C": 1482.7, "Molière": 2041.2}, {"distance_Å": 0.8, "r²SCAN": 843.4, "LDA": 837.5, "PBE0": 842.7, "ωB97M-V": 843.5, "Hartree–Fock": 845.8, "ZBL": 1164.2, "Kr–C": 848.4, "Molière": 1161.0}, {"distance_Å": 0.9, "r²SCAN": 495.0, "LDA": 490.3, "PBE0": 494.7, "ωB97M-V": 495.2, "Hartree–Fock": 498.1, "ZBL": 713.6, "Kr–C": 498.2, "Molière": 671.0}, {"distance_Å": 1.0, "r²SCAN": 296.8, "LDA": 292.8, "PBE0": 296.7, "ωB97M-V": 297.1, "Hartree–Fock": 300.3, "ZBL": 449.7, "Kr–C": 298.0, "Molière": 392.6}, {"distance_Å": 1.1, "r²SCAN": 180.3, "LDA": 176.8, "PBE0": 180.3, "ωB97M-V": 180.7, "Hartree–Fock": 184.0, "ZBL": 290.5, "Kr–C": 180.8, "Molière": 232.1}, {"distance_Å": 1.2, "r²SCAN": 109.7, "LDA": 106.6, "PBE0": 109.8, "ωB97M-V": 110.1, "Hartree–Fock": 113.9, "ZBL": 191.8, "Kr–C": 110.8, "Molière": 138.3}, {"distance_Å": 1.3, "r²SCAN": 66.33, "LDA": 63.4, "PBE0": 66.55, "ωB97M-V": 66.77, "Hartree–Fock": 70.83, "ZBL": 129.2, "Kr–C": 68.49, "Molière": 83.0}, {"distance_Å": 1.4, "r²SCAN": 39.44, "LDA": 36.44, "PBE0": 39.76, "ωB97M-V": 39.75, "Hartree–Fock": 44.3, "ZBL": 88.58, "Kr–C": 42.62, "Molière": 50.11}, {"distance_Å": 1.5, "r²SCAN": 22.44, "LDA": 19.52, "PBE0": 22.77, "ωB97M-V": 22.78, "Hartree–Fock": 27.9, "ZBL": 61.72, "Kr–C": 26.67, "Molière": 30.41}, {"distance_Å": 1.6, "r²SCAN": 11.76, "LDA": 8.986, "PBE0": 12.17, "ωB97M-V": 12.2, "Hartree–Fock": 17.54, "ZBL": 43.62, "Kr–C": 16.77, "Molière": 18.53}, {"distance_Å": 1.8, "r²SCAN": 1.036, "LDA": -1.424, "PBE0": 1.562, "ωB97M-V": 1.634, "Hartree–Fock": 6.596, "ZBL": 22.57, "Kr–C": 6.71, "Molière": 6.964}, {"distance_Å": 2.0, "r²SCAN": -3.022, "LDA": -4.875, "PBE0": -2.37, "ωB97M-V": -2.055, "Hartree–Fock": 2.235, "ZBL": 12.13, "Kr–C": 2.719, "Molière": 2.649}, {"distance_Å": 2.2, "r²SCAN": -4.051, "LDA": -5.651, "PBE0": -3.433, "ωB97M-V": -3.181, "Hartree–Fock": 0.546, "ZBL": 6.694, "Kr–C": 1.113, "Molière": 1.018}], "closest_approach": {"about": "The turning point of a head-on collision with that energy in the centre-of-mass frame, by interpolating each method's energies.", "values": [{"energy_eV": 1, "distance_Å": {"r²SCAN": 1.801, "LDA": 1.73, "PBE0": 1.819, "ωB97M-V": 1.823, "Hartree–Fock": 2.12, "ZBL": 2.881, "Kr–C": 2.224, "Molière": 2.204}, "formulas'_errors_in_%_of_r²SCAN's_distance": {"ZBL": 59.9, "Kr–C": 23.5, "Molière": 22.4}, "of_the_methods_but_Hartree–Fock": {"spread_in_%_of_r²SCAN's_distance": 5.2, "against_ZBL": "all stop the atoms closer together"}}, {"energy_eV": 3, "distance_Å": {"r²SCAN": 1.745, "LDA": 1.689, "PBE0": 1.757, "ωB97M-V": 1.758, "Hartree–Fock": 1.95, "ZBL": 2.481, "Kr–C": 1.978, "Molière": 1.974}, "formulas'_errors_in_%_of_r²SCAN's_distance": {"ZBL": 42.2, "Kr–C": 13.4, "Molière": 13.1}, "of_the_methods_but_Hartree–Fock": {"spread_in_%_of_r²SCAN's_distance": 4.0, "against_ZBL": "all stop the atoms closer together"}}, {"energy_eV": 10, "distance_Å": {"r²SCAN": 1.622, "LDA": 1.588, "PBE0": 1.628, "ωB97M-V": 1.628, "Hartree–Fock": 1.717, "ZBL": 2.064, "Kr–C": 1.713, "Molière": 1.726}, "formulas'_errors_in_%_of_r²SCAN's_distance": {"ZBL": 27.2, "Kr–C": 5.6, "Molière": 6.4}, "of_the_methods_but_Hartree–Fock": {"spread_in_%_of_r²SCAN's_distance": 2.5, "against_ZBL": "all stop the atoms closer together"}}, {"energy_eV": 30, "distance_Å": {"r²SCAN": 1.45, "LDA": 1.433, "PBE0": 1.452, "ωB97M-V": 1.452, "Hartree–Fock": 1.484, "ZBL": 1.712, "Kr–C": 1.475, "Molière": 1.503}, "formulas'_errors_in_%_of_r²SCAN's_distance": {"ZBL": 18.1, "Kr–C": 1.7, "Molière": 3.7}, "of_the_methods_but_Hartree–Fock": {"spread_in_%_of_r²SCAN's_distance": 1.3, "against_ZBL": "all stop the atoms closer together"}}, {"energy_eV": 100, "distance_Å": {"r²SCAN": 1.219, "LDA": 1.212, "PBE0": 1.219, "ωB97M-V": 1.219, "Hartree–Fock": 1.227, "ZBL": 1.367, "Kr–C": 1.221, "Molière": 1.263}, "formulas'_errors_in_%_of_r²SCAN's_distance": {"ZBL": 12.2, "Kr–C": 0.2, "Molière": 3.7}, "of_the_methods_but_Hartree–Fock": {"spread_in_%_of_r²SCAN's_distance": 0.6, "against_ZBL": "all stop the atoms closer together"}}, {"energy_eV": 300, "distance_Å": {"r²SCAN": 0.998, "LDA": 0.995, "PBE0": 0.998, "ωB97M-V": 0.998, "Hartree–Fock": 1.0, "ZBL": 1.092, "Kr–C": 0.999, "Molière": 1.051}, "formulas'_errors_in_%_of_r²SCAN's_distance": {"ZBL": 9.5, "Kr–C": 0.1, "Molière": 5.3}, "of_the_methods_but_Hartree–Fock": {"spread_in_%_of_r²SCAN's_distance": 0.3, "against_ZBL": "all stop the atoms closer together"}}, {"energy_eV": 1000, "distance_Å": {"r²SCAN": 0.769, "LDA": 0.768, "PBE0": 0.769, "ωB97M-V": 0.769, "Hartree–Fock": 0.769, "ZBL": 0.83, "Kr–C": 0.77, "Molière": 0.827}, "formulas'_errors_in_%_of_r²SCAN's_distance": {"ZBL": 8.0, "Kr–C": 0.1, "Molière": 7.5}, "of_the_methods_but_Hartree–Fock": {"spread_in_%_of_r²SCAN's_distance": 0.1, "against_ZBL": "all stop the atoms closer together"}}, {"energy_eV": 3000, "distance_Å": {"r²SCAN": 0.584, "LDA": 0.583, "PBE0": 0.584, "ωB97M-V": 0.584, "Hartree–Fock": 0.584, "ZBL": 0.624, "Kr–C": 0.582, "Molière": 0.634}, "formulas'_errors_in_%_of_r²SCAN's_distance": {"ZBL": 6.8, "Kr–C": -0.2, "Molière": 8.6}, "of_the_methods_but_Hartree–Fock": {"spread_in_%_of_r²SCAN's_distance": 0.1, "against_ZBL": "all stop the atoms closer together"}}]}, "momentum_transfer_cross_section": {"about": "The classical scattering integral of 1 − cos θ over the impact area, at that energy in the centre-of-mass frame, by our own quadrature. A calculated curve counts only where it's positive, so the pair's attraction is left out. The nuclear stopping is the energy that the moving atom loses to one at rest, integrated over the impact area, and so is that area times half its loss in a head-on collision. It's for the elements' mean masses, and leaves out electronic stopping.", "values": [{"energy_eV": 100, "area_Å²": {"r²SCAN": 5.25, "LDA": 5.19, "PBE0": 5.25, "ωB97M-V": 5.25, "ZBL": 6.7, "Kr–C": 5.23, "Molière": 5.54}, "formulas'_errors_in_%_of_r²SCAN's_area": {"ZBL": 27.7, "Kr–C": -0.2, "Molière": 5.6}, "nuclear_stopping": {"W on Pt": {"energy_in_the_laboratory_eV": 194, "eV_Å²": {"r²SCAN": 509.0, "ZBL": 650.0}}, "Pt on W": {"energy_in_the_laboratory_eV": 206, "eV_Å²": {"r²SCAN": 540.0, "ZBL": 690.0}}}}, {"energy_eV": 300, "area_Å²": {"r²SCAN": 3.6, "LDA": 3.58, "PBE0": 3.6, "ωB97M-V": 3.6, "ZBL": 4.34, "Kr–C": 3.58, "Molière": 3.91}, "formulas'_errors_in_%_of_r²SCAN's_area": {"ZBL": 20.4, "Kr–C": -0.6, "Molière": 8.6}, "nuclear_stopping": {"W on Pt": {"energy_in_the_laboratory_eV": 583, "eV_Å²": {"r²SCAN": 1050.0, "ZBL": 1260.0}}, "Pt on W": {"energy_in_the_laboratory_eV": 618, "eV_Å²": {"r²SCAN": 1110.0, "ZBL": 1340.0}}}}, {"energy_eV": 1000, "area_Å²": {"r²SCAN": 2.19, "LDA": 2.19, "PBE0": 2.19, "ωB97M-V": 2.19, "ZBL": 2.56, "Kr–C": 2.19, "Molière": 2.49}, "formulas'_errors_in_%_of_r²SCAN's_area": {"ZBL": 16.9, "Kr–C": 0.0, "Molière": 13.7}, "nuclear_stopping": {"W on Pt": {"energy_in_the_laboratory_eV": 1942, "eV_Å²": {"r²SCAN": 2130.0, "ZBL": 2490.0}}, "Pt on W": {"energy_in_the_laboratory_eV": 2061, "eV_Å²": {"r²SCAN": 2260.0, "ZBL": 2640.0}}}}, {"energy_eV": 3000, "area_Å²": {"r²SCAN": 1.3, "LDA": 1.3, "PBE0": 1.3, "ωB97M-V": 1.3, "ZBL": 1.49, "Kr–C": 1.3, "Molière": 1.52}, "formulas'_errors_in_%_of_r²SCAN's_area": {"ZBL": 15.0, "Kr–C": 0.0, "Molière": 17.5}, "nuclear_stopping": {"W on Pt": {"energy_in_the_laboratory_eV": 5827, "eV_Å²": {"r²SCAN": 3780.0, "ZBL": 4340.0}}, "Pt on W": {"energy_in_the_laboratory_eV": 6183, "eV_Å²": {"r²SCAN": 4010.0, "ZBL": 4610.0}}}}]}, "electronic_states": {"about": "In r²SCAN. The screening is the energy as a share of the bare nuclei's repulsion. The spin is the excess of electrons with one spin over those with the other, or 2S. Where S² is well over S(S + 1), the determinant mixes several spin states, and its spin needn't be the true ground state's. Other methods' spins are given where their lowest configuration's differs. A dipole is positive if the second atom's end is. The next configuration's energy is over the lowest's, and is given only where one that was run lies within 1 eV. It has to differ in its numbers of σ, π, δ or φ electrons, or of doubly filled orbitals.", "values": [{"distance_Å": 0.45, "screening": 0.0411, "electrons": "49 σ, 64 π, 31 δ, 8 φ", "spin": 2, "S²": 2.01, "highest_filled_level_eV": -2.89, "dipole_D": -1.35, "next_configuration_eV": 0.02, "starts_tried": 20}, {"distance_Å": 0.5, "screening": 0.0321, "electrons": "51 σ, 64 π, 29 δ, 8 φ", "spin": 2, "S²": 2.0, "highest_filled_level_eV": -3.5, "dipole_D": -2.25, "spin_in_other_methods": {"Hartree–Fock": 0}, "next_configuration_eV": 0.43, "starts_tried": 21}, {"distance_Å": 0.6, "screening": 0.0195, "electrons": "51 σ, 64 π, 29 δ, 8 φ", "spin": 2, "S²": 2.01, "highest_filled_level_eV": -3.87, "dipole_D": -2.76, "spin_in_other_methods": {"LDA": 0, "ωB97M-V": 0}, "next_configuration_eV": 0.43, "starts_tried": 29}, {"distance_Å": 0.7, "screening": 0.0124, "electrons": "52 σ, 63 π, 29 δ, 8 φ", "spin": 4, "S²": 6.01, "highest_filled_level_eV": -4.53, "dipole_D": -0.09, "spin_in_other_methods": {"PBE0": 6, "Hartree–Fock": 6}, "next_configuration_eV": 0.07, "starts_tried": 21}, {"distance_Å": 0.8, "screening": 0.00812, "electrons": "53 σ, 62 π, 29 δ, 8 φ", "spin": 4, "S²": 6.01, "highest_filled_level_eV": -4.91, "dipole_D": -2.08, "next_configuration_eV": 0.41, "starts_tried": 36}, {"distance_Å": 0.9, "screening": 0.00536, "electrons": "53 σ, 62 π, 29 δ, 8 φ", "spin": 4, "S²": 6.01, "highest_filled_level_eV": -4.89, "dipole_D": -1.66, "next_configuration_eV": 0.19, "starts_tried": 23}, {"distance_Å": 1.0, "screening": 0.00357, "electrons": "52 σ, 62 π, 30 δ, 8 φ", "spin": 4, "S²": 6.03, "highest_filled_level_eV": -3.98, "dipole_D": -3.12, "next_configuration_eV": 0.01, "starts_tried": 22}, {"distance_Å": 1.1, "screening": 0.00239, "electrons": "53 σ, 61 π, 30 δ, 8 φ", "spin": 4, "S²": 6.01, "highest_filled_level_eV": -4.51, "dipole_D": -1.03, "spin_in_other_methods": {"Hartree–Fock": 6}, "next_configuration_eV": 0.06, "starts_tried": 24}, {"distance_Å": 1.2, "screening": 0.00158, "electrons": "53 σ, 61 π, 30 δ, 8 φ", "spin": 4, "S²": 6.01, "highest_filled_level_eV": -4.25, "dipole_D": -1.19, "next_configuration_eV": 0.49, "starts_tried": 41}, {"distance_Å": 1.3, "screening": 0.00104, "electrons": "53 σ, 61 π, 30 δ, 8 φ", "spin": 4, "S²": 6.01, "highest_filled_level_eV": -3.95, "dipole_D": -1.35, "next_configuration_eV": 0.49, "starts_tried": 43}, {"distance_Å": 1.4, "screening": 0.000664, "electrons": "53 σ, 61 π, 30 δ, 8 φ", "spin": 4, "S²": 6.01, "highest_filled_level_eV": -3.66, "dipole_D": -1.62, "spin_in_other_methods": {"LDA": 2, "ωB97M-V": 2}, "next_configuration_eV": 0.08, "starts_tried": 41}, {"distance_Å": 1.5, "screening": 0.000405, "electrons": "54 σ, 60 π, 30 δ, 8 φ", "spin": 2, "S²": 2.08, "highest_filled_level_eV": -3.83, "dipole_D": 0.92, "spin_in_other_methods": {"Hartree–Fock": 4}, "next_configuration_eV": 0.27, "starts_tried": 45}, {"distance_Å": 1.6, "screening": 0.000226, "electrons": "54 σ, 60 π, 30 δ, 8 φ", "spin": 2, "S²": 2.13, "highest_filled_level_eV": -3.92, "dipole_D": 0.62, "next_configuration_eV": 0.41, "starts_tried": 44}, {"distance_Å": 1.8, "screening": 2.24e-05, "electrons": "54 σ, 60 π, 30 δ, 8 φ", "spin": 2, "S²": 2.31, "highest_filled_level_eV": -4.12, "dipole_D": 0.24, "spin_in_other_methods": {"Hartree–Fock": 4}, "next_configuration_eV": 0.02, "starts_tried": 39}, {"distance_Å": 2.0, "screening": -7.27e-05, "electrons": "53 σ, 61 π, 30 δ, 8 φ", "spin": 4, "S²": 6.03, "highest_filled_level_eV": -3.92, "dipole_D": -1.47, "spin_in_other_methods": {"LDA": 2}, "next_configuration_eV": 0.32, "starts_tried": 40}, {"distance_Å": 2.2, "screening": -0.000107, "electrons": "53 σ, 61 π, 30 δ, 8 φ", "spin": 4, "S²": 6.05, "highest_filled_level_eV": -4.35, "dipole_D": -2.11, "next_configuration_eV": 0.54, "starts_tried": 29}]}, "convergence_with_the_basis": [{"distance_Å": 0.6, "r²SCAN_eV": {"double_zeta": 2729.7, "triple_zeta": 2700.4, "quadruple_zeta": 2693.9}, "triple_over_quadruple_in_%": 0.2}, {"distance_Å": 1.0, "r²SCAN_eV": {"double_zeta": 303.1, "triple_zeta": 296.8, "quadruple_zeta": 293.4}, "triple_over_quadruple_in_%": 1.2}, {"distance_Å": 1.5, "r²SCAN_eV": {"double_zeta": 23.22, "triple_zeta": 22.44, "quadruple_zeta": 22.09}, "triple_over_quadruple_in_%": 1.6}, {"distance_Å": 1.8, "r²SCAN_eV": {"double_zeta": 1.24, "triple_zeta": 1.036, "quadruple_zeta": 0.959}, "triple_over_quadruple_in_%": 8.0}], "against_VASP": {"about": "How close VASP's PAW files can come. These are other runs than those above: r²SCAN without spin and with Fermi smearing of 0.3 eV, for the pair and its atoms, so that both codes treat spin and occupations alike. The values are free energies. VASP had its PBE-made files, a cubic box of 11 Å and the stated cutoff. Its error is against PySCF with all electrons, and includes those of its frozen cores, its overlapping spheres, its cutoff and its box, and that of PySCF's basis. The box's reached 3.5% in tests with Cs, at 3 eV. VASP's error is given as a percentage only where the all-electron repulsion is over 3 eV. A null is a run that didn't converge or finish, as VASP's may not where its spheres overlap far.", "values": [{"distance_Å": 1.2, "all_electrons_eV": 107.6, "VASP_eV": {"W and Pt at 400 eV": 34.21, "W_sv and Pt_pv at 400 eV": 115.2, "W_sv_GW and Pt_sv_GW at 900 eV": 118.8}, "error_in_%": {"W and Pt at 400 eV": -68.2, "W_sv and Pt_pv at 400 eV": 7.1, "W_sv_GW and Pt_sv_GW at 900 eV": 10.5}}, {"distance_Å": 1.3, "all_electrons_eV": 64.11, "VASP_eV": {"W and Pt at 400 eV": 21.9, "W_sv and Pt_pv at 400 eV": 68.61, "W_sv_GW and Pt_sv_GW at 900 eV": 71.06}, "error_in_%": {"W and Pt at 400 eV": -65.8, "W_sv and Pt_pv at 400 eV": 7.0, "W_sv_GW and Pt_sv_GW at 900 eV": 10.8}}, {"distance_Å": 1.4, "all_electrons_eV": 37.04, "VASP_eV": {"W and Pt at 400 eV": 14.07, "W_sv and Pt_pv at 400 eV": 39.49, "W_sv_GW and Pt_sv_GW at 900 eV": 40.66}, "error_in_%": {"W and Pt at 400 eV": -62.0, "W_sv and Pt_pv at 400 eV": 6.6, "W_sv_GW and Pt_sv_GW at 900 eV": 9.8}}, {"distance_Å": 1.5, "all_electrons_eV": 20.11, "VASP_eV": {"W and Pt at 400 eV": 8.172, "W_sv and Pt_pv at 400 eV": 21.54, "W_sv_GW and Pt_sv_GW at 900 eV": 21.82}, "error_in_%": {"W and Pt at 400 eV": -59.4, "W_sv and Pt_pv at 400 eV": 7.1, "W_sv_GW and Pt_sv_GW at 900 eV": 8.5}}, {"distance_Å": 1.6, "all_electrons_eV": 9.536, "VASP_eV": {"W and Pt at 400 eV": 3.437, "W_sv and Pt_pv at 400 eV": 10.5, "W_sv_GW and Pt_sv_GW at 900 eV": 10.3}, "error_in_%": {"W and Pt at 400 eV": -64.0, "W_sv and Pt_pv at 400 eV": 10.1, "W_sv_GW and Pt_sv_GW at 900 eV": 8.0}}, {"distance_Å": 1.8, "all_electrons_eV": -1.024, "VASP_eV": {"W and Pt at 400 eV": -2.608, "W_sv and Pt_pv at 400 eV": -0.556, "W_sv_GW and Pt_sv_GW at 900 eV": -0.872}}, {"distance_Å": 2.0, "all_electrons_eV": -4.701, "VASP_eV": {"W and Pt at 400 eV": -5.1, "W_sv and Pt_pv at 400 eV": -4.531, "W_sv_GW and Pt_sv_GW at 900 eV": -4.661}}, {"distance_Å": 2.2, "all_electrons_eV": -5.492, "VASP_eV": {"W and Pt at 400 eV": -5.546, "W_sv and Pt_pv at 400 eV": -5.43, "W_sv_GW and Pt_sv_GW at 900 eV": -5.466}}, {"distance_Å": 2.4, "all_electrons_eV": -5.084, "VASP_eV": {"W and Pt at 400 eV": -5.047, "W_sv and Pt_pv at 400 eV": -5.046, "W_sv_GW and Pt_sv_GW at 900 eV": -5.054}}]}, "notes_on_the_results": {"doubts": ["It has no MP2 or CCSD(T), since these atoms' levels have no common gap under which to freeze their cores and leave few enough electrons."]}, "run_times": ["a free atom's levels in PySCF, in r²SCAN and then Hartree–Fock, to choose its frozen core, 2 runs (1 atoms): 10 to 18 s each on 16 vCPUs (AMD EPYC).", "all-electron runs of a free atom in PySCF: a search of its configurations in r²SCAN, and then LDA, PBE0, ωB97M-V, Hartree–Fock, 2 runs (1 atoms): 261 to 266 s each on 16 vCPUs (AMD EPYC, Intel Xeon).", "all-electron runs of the pair at each distance in PySCF: a search of its configurations in r²SCAN, and then LDA, PBE0, ωB97M-V, Hartree–Fock (2 atoms): 14,790 s on 32 vCPUs (AMD EPYC).", "a search of the pair's configurations, in all-electron Hartree–Fock in PySCF (2 atoms): 6,528 s on 32 vCPUs (AMD EPYC).", "all-electron runs of a free atom in PySCF, from each high-spin filling of its s and d orbitals: r²SCAN, LDA, PBE0, ωB97M-V, Hartree–Fock, 2 runs (1 atoms): 156 to 366 s each on 16 vCPUs (AMD EPYC).", "all-electron r²SCAN single points without spin in PySCF, of the pair and its atoms (2 atoms): 537 s on 16 vCPUs (AMD EPYC)."]}